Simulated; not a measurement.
{"material": "amorphous Mg₀.₇Zr₀.₃O₁.₃ on GaN", "family": "amorphous insulators on GaN and silicon carbide", "design": {"channel": "GaN", "host": "Mg", "guest": "Zr", "share": 0.3, "nitrogen": 0}, "what": "one cell of amorphous Mg₀.₇Zr₀.₃O₁.₃", "formula": "Mg35Zr15O65", "method": "Quenched from the melt with the learned potential PET-MAD, which also gave the vibrations, and relaxed with its cell in r²SCAN (our DFT code). The gap with vibrations is from one snapshot, so its difference from the gap at rest is noisy. A gap is at Γ. It passes over one filled level for every 20 anions, and up to as many empty ones that are spread over fewer than ten atoms. The optical permittivity is from r²SCAN in VASP.", "check_against_measurements": {"summary": "Barriers for holes were compared with 18 photoemission values from three groups, mostly of simple oxides on GaN. A change of insulator within one group's values was 0.63 eV off, against 1.03 eV for predicting no change, but among the metal oxides alone it was hardly better than predicting no change. Barriers for electrons failed the same check (1.6 eV off, no better than no change), and oxynitrides, the interface's own dipole and the other properties are unchecked.", "properties": {"barrier for holes": {"bar": "missed, with an error in a change of 0.63 eV, where 0.5 was allowed and predicting no change gives 1.03", "least_change_taken_as_resolved": "0.65 eV"}}, "failed": {"barrier for electrons": "an error in a change of 1.63 eV, against a bar of 0.50 and 1.60 for predicting no change"}}, "known_limit": "Against 12 measured cases on GaN and SiC, ten of this method's conduction edges were within about 0.8 eV, as often high as low. MgO's was about 3 eV too low, and that of an oxide of Al and Ti 1.5 eV too high. So a change in the barrier for electrons between insulators was no better than predicting none.", "caveats": ["By our own rule, a cell is partly crystallised if its cations' strongest Bragg peak is over half a perfect crystal's. Glassy ones have 0.15 to 0.4 of it, and some lie between.", "The hybrid's gaps of these glasses can miss those of real films by about 2 eV either way. Silica's is 9.9 eV against a measured 8.9 (Afanas'ev and Stesmans, 2000), and MgO's barriers on GaN are 2.3 eV for holes and 0.1 for electrons, against a measured 1.2 and 2.8 (Supardan and colleagues, 2019)."], "quench_ps": 14.1, "partly_crystallised": false, "density_g_cm3": 3.894, "optical_permittivity_zz": 3.46, "gap_ev": {"r2scan": 4.314, "hse06": 5.32, "dielectric_dependent_pbe0": 6.432, "dielectric_dependent_pbe0_with_vibrations": 5.957}, "cations": {"Mg": {"anions_around": 4.829, "median_bond_angstrom": 2.048}, "Zr": {"anions_around": 6.2, "median_bond_angstrom": 2.108}}, "largest_force_left_ev_angstrom": 0.031, "structure_from_learned_potential": {"lattice_angstrom": [[11.171, 0.0, 0.0], [0.0, 11.171, 0.0], [0.0, 0.0, 11.171]], "sites_fractional": [["Zr", 0.7217, 0.4803, 0.3877], ["Mg", 0.6975, 0.0146, 0.9653], ["Mg", 0.2597, 0.2872, 0.3323], ["Mg", 0.8695, 0.0004, 0.4918], ["Mg", 0.0214, 0.3081, 0.4822], ["O", 0.0515, 0.6415, 0.4636], ["O", 0.1952, 0.341, 0.8534], ["O", 0.4777, 0.2463, 0.1887], ["Mg", 0.6551, 0.129, 0.6761], ["Zr", 0.2895, 0.92, 0.9874], ["O", 0.6952, 0.8386, 0.6204], ["O", 0.0936, 0.6432, 0.9741], ["Mg", 0.1816, 0.764, 0.4689], ["O", 0.8545, 0.3726, 0.4577], ["O", 0.3553, 0.7526, 0.255], ["O", 0.2457, 0.1087, 0.3093], ["O", 0.432, 0.3184, 0.9523], ["O", 0.5664, 0.5806, 0.481], ["O", 0.7076, 0.1811, 0.2718], ["Mg", 0.1334, 0.4221, 0.1813], ["O", 0.6558, 0.3, 0.7283], ["Mg", 0.6978, 0.6825, 0.551], ["Mg", 0.8142, 0.0543, 0.2025], ["Mg", 0.4956, 0.8139, 0.1518], ["Zr", 0.7404, 0.8034, 0.2771], ["Zr", 0.4826, 0.6558, 0.8782], ["Zr", 0.8322, 0.88, 0.7394], ["O", 0.601, 0.5323, 0.799], ["O", 0.4012, 0.9621, 0.8428], ["Mg", 0.9595, 0.5894, 0.0803], ["O", 0.3971, 0.2336, 0.7112], ["Mg", 0.4454, 0.7167, 0.4137], ["Mg", 0.0757, 0.0674, 0.3132], ["O", 0.5632, 0.121, 0.9709], ["O", 0.3831, 0.7574, 0.0098], ["O", 0.3379, 0.5659, 0.8124], ["O", 0.917, 0.7083, 0.7511], ["Mg", 0.0394, 0.7804, 0.8847], ["O", 0.397, 0.2826, 0.4425], ["Zr", 0.4206, 0.1556, 0.8776], ["O", 0.7836, 0.6638, 0.4002], ["Mg", 0.7985, 0.5722, 0.8086], ["O", 0.7532, 0.5247, 0.622], ["Mg", 0.1631, 0.2448, 0.993], ["Mg", 0.7603, 0.7773, 0.013], ["O", 0.6987, 0.3617, 0.0272], ["O", 0.1011, 0.5977, 0.2259], ["O", 0.8431, 0.9337, 0.3375], ["O", 0.1117, 0.3766, 0.3527], ["Mg", 0.5891, 0.9644, 0.4884], ["Mg", 0.1771, 0.5354, 0.3872], ["O", 0.2776, 0.1076, 0.9861], ["O", 0.6231, 0.3444, 0.4769], ["O", 0.8054, 0.6029, 0.9864], ["O", 0.708, 0.007, 0.7917], ["O", 0.8955, 0.8909, 0.9214], ["Mg", 0.0235, 0.8641, 0.2042], ["Zr", 0.8755, 0.3123, 0.985], ["O", 0.9999, 0.4046, 0.0683], ["O", 0.0078, 0.1989, 0.9208], ["O", 0.4073, 0.4639, 0.6142], ["O", 0.2436, 0.2894, 0.1421], ["O", 0.2685, 0.5125, 0.0587], ["O", 0.327, 0.4618, 0.2814], ["O", 0.1962, 0.2582, 0.5738], ["Zr", 0.6835, 0.5325, 0.1136], ["Zr", 0.3235, 0.9396, 0.3284], ["O", 0.8042, 0.1429, 0.0362], ["Mg", 0.6367, 0.2127, 0.1111], ["Mg", 0.0421, 0.6354, 0.6388], ["Mg", 0.945, 0.6261, 0.3263], ["O", 0.9488, 0.9664, 0.643], ["O", 0.5171, 0.5294, 0.0221], ["O", 0.639, 0.7063, 0.1473], ["Zr", 0.4102, 0.4084, 0.1272], ["O", 0.1607, 0.8404, 0.0908], ["O", 0.9014, 0.7386, 0.1851], ["Mg", 0.5619, 0.8925, 0.752], ["Mg", 0.427, 0.4663, 0.4267], ["Mg", 0.5847, 0.3843, 0.8953], ["Zr", 0.2676, 0.3735, 0.6892], ["O", 0.7147, 0.9216, 0.12], ["O", 0.1862, 0.7457, 0.65], ["O", 0.6284, 0.7825, 0.884], ["Zr", 0.2907, 0.8843, 0.6967], ["O", 0.3084, 0.6156, 0.4685], ["O", 0.1776, 0.8865, 0.8464], ["O", 0.3436, 0.8546, 0.4895], ["O", 0.4366, 0.7608, 0.7167], ["O", 0.8234, 0.5076, 0.2323], ["O", 0.458, 0.0577, 0.4041], ["O", 0.9762, 0.1341, 0.4384], ["Mg", 0.3293, 0.6296, 0.6448], ["Mg", 0.0615, 0.1097, 0.6105], ["Mg", 0.8281, 0.3585, 0.6513], ["Mg", 0.9537, 0.0473, 0.9927], ["O", 0.9652, 0.2538, 0.647], ["O", 0.3915, 0.9655, 0.1517], ["O", 0.2265, 0.0328, 0.6155], ["O", 0.5851, 0.462, 0.2553], ["O", 0.7206, 0.0878, 0.52], ["O", 0.9918, 0.0327, 0.1627], ["O", 0.1192, 0.4854, 0.6938], ["Mg", 0.3439, 0.1398, 0.1543], ["Mg", 0.544, 0.2181, 0.3522], ["O", 0.501, 0.0317, 0.6371], ["O", 0.1398, 0.8933, 0.3439], ["Mg", 0.1934, 0.5205, 0.8977], ["Zr", 0.5855, 0.4407, 0.6327], ["Mg", 0.7923, 0.2131, 0.4201], ["Mg", 0.0323, 0.3326, 0.7815], ["Zr", 0.3664, 0.1384, 0.5512], ["Zr", 0.2345, 0.6753, 0.1284], ["O", 0.5795, 0.8315, 0.3628], ["O", 0.8757, 0.4046, 0.8274]]}, "structure_after_r2scan": {"lattice_angstrom": [[10.937, -0.028, -0.133], [-0.028, 11.331, 0.017], [-0.133, 0.017, 11.217]], "sites_fractional": [["Zr", 0.7228, 0.4843, 0.3884], ["Mg", 0.6948, 0.0134, 0.9663], ["Mg", 0.2582, 0.2837, 0.3323], ["Mg", 0.8613, 0.0002, 0.4955], ["Mg", 0.0256, 0.308, 0.4863], ["O", 0.0499, 0.6403, 0.4603], ["O", 0.197, 0.3432, 0.8525], ["O", 0.4785, 0.2462, 0.1955], ["Mg", 0.6549, 0.131, 0.6739], ["Zr", 0.291, 0.9201, 0.9849], ["O", 0.6957, 0.8441, 0.6132], ["O", 0.0952, 0.6376, 0.9696], ["Mg", 0.1833, 0.7602, 0.4657], ["O", 0.8531, 0.3721, 0.4598], ["O", 0.35, 0.7491, 0.2537], ["O", 0.2442, 0.1061, 0.3132], ["O", 0.4306, 0.3155, 0.9588], ["O", 0.568, 0.5866, 0.4837], ["O", 0.7119, 0.1816, 0.2716], ["Mg", 0.1352, 0.4215, 0.1835], ["O", 0.6577, 0.303, 0.7188], ["Mg", 0.7063, 0.6855, 0.5519], ["Mg", 0.8139, 0.0541, 0.2022], ["Mg", 0.4943, 0.8142, 0.1585], ["Zr", 0.7396, 0.8062, 0.2756], ["Zr", 0.4873, 0.6624, 0.8793], ["Zr", 0.8314, 0.8809, 0.7436], ["O", 0.6054, 0.5373, 0.7991], ["O", 0.402, 0.9645, 0.8436], ["Mg", 0.9638, 0.5853, 0.0786], ["O", 0.3941, 0.2278, 0.7139], ["Mg", 0.4453, 0.7129, 0.4121], ["Mg", 0.0724, 0.0604, 0.3196], ["O", 0.5592, 0.1171, 0.9793], ["O", 0.3861, 0.7588, 0.0099], ["O", 0.3413, 0.5702, 0.8137], ["O", 0.9154, 0.7105, 0.75], ["Mg", 0.0422, 0.7796, 0.8896], ["O", 0.3952, 0.2773, 0.4478], ["Zr", 0.4176, 0.1561, 0.8817], ["O", 0.7829, 0.6678, 0.3974], ["Mg", 0.8029, 0.5721, 0.8097], ["O", 0.7616, 0.5285, 0.6215], ["Mg", 0.1658, 0.2476, 0.993], ["Mg", 0.7667, 0.7786, 0.0162], ["O", 0.6977, 0.364, 0.0292], ["O", 0.1008, 0.5964, 0.2223], ["O", 0.8412, 0.9356, 0.3399], ["O", 0.1108, 0.3755, 0.3545], ["Mg", 0.5856, 0.9609, 0.4897], ["Mg", 0.1756, 0.5336, 0.3875], ["O", 0.2737, 0.1057, 0.9875], ["O", 0.6127, 0.3591, 0.4717], ["O", 0.8069, 0.6044, 0.9862], ["O", 0.7078, 0.0101, 0.7921], ["O", 0.8983, 0.8913, 0.9244], ["Mg", 0.0266, 0.8646, 0.1968], ["Zr", 0.8732, 0.3112, 0.9833], ["O", 0.9991, 0.4039, 0.0678], ["O", 0.0078, 0.1997, 0.9202], ["O", 0.4064, 0.4624, 0.6171], ["O", 0.2431, 0.2878, 0.1449], ["O", 0.2706, 0.5107, 0.0628], ["O", 0.3279, 0.4566, 0.2852], ["O", 0.1926, 0.2519, 0.5739], ["Zr", 0.6868, 0.5366, 0.1132], ["Zr", 0.3257, 0.9386, 0.3298], ["O", 0.8036, 0.1432, 0.036], ["Mg", 0.6366, 0.2143, 0.1123], ["Mg", 0.0393, 0.6341, 0.6349], ["Mg", 0.945, 0.6305, 0.3205], ["O", 0.9451, 0.9688, 0.6467], ["O", 0.518, 0.5289, 0.019], ["O", 0.6387, 0.707, 0.1435], ["Zr", 0.4142, 0.4078, 0.1342], ["O", 0.1558, 0.836, 0.0797], ["O", 0.8994, 0.742, 0.1807], ["Mg", 0.561, 0.8969, 0.7516], ["Mg", 0.4315, 0.4603, 0.4298], ["Mg", 0.5751, 0.3976, 0.9016], ["Zr", 0.2659, 0.3696, 0.6859], ["O", 0.7146, 0.9217, 0.1198], ["O", 0.1851, 0.7446, 0.6467], ["O", 0.6363, 0.7867, 0.8795], ["Zr", 0.2892, 0.8831, 0.6947], ["O", 0.3088, 0.6142, 0.4691], ["O", 0.177, 0.8851, 0.8422], ["O", 0.3481, 0.8511, 0.4887], ["O", 0.4373, 0.763, 0.7192], ["O", 0.8275, 0.5094, 0.2355], ["O", 0.4579, 0.0568, 0.4051], ["O", 0.9741, 0.1328, 0.4409], ["Mg", 0.3292, 0.6284, 0.6452], ["Mg", 0.0583, 0.1086, 0.6118], ["Mg", 0.8295, 0.3602, 0.649], ["Mg", 0.9555, 0.0496, 0.994], ["O", 0.9623, 0.2506, 0.6487], ["O", 0.3874, 0.9637, 0.1538], ["O", 0.222, 0.0269, 0.6094], ["O", 0.5844, 0.4674, 0.2515], ["O", 0.7138, 0.0945, 0.5158], ["O", 0.9927, 0.0312, 0.1639], ["O", 0.1183, 0.4804, 0.6802], ["Mg", 0.3423, 0.138, 0.1575], ["Mg", 0.5478, 0.2132, 0.3586], ["O", 0.4983, 0.0288, 0.6365], ["O", 0.1394, 0.8896, 0.3415], ["Mg", 0.2002, 0.5175, 0.8994], ["Zr", 0.5895, 0.4476, 0.6342], ["Mg", 0.8017, 0.2114, 0.418], ["Mg", 0.0307, 0.3277, 0.7836], ["Zr", 0.3627, 0.1353, 0.5517], ["Zr", 0.2348, 0.6742, 0.1233], ["O", 0.5713, 0.8354, 0.3504], ["O", 0.8766, 0.4051, 0.8273]]}, "run_times": ["r²SCAN and HSE06 on the channel's crystal in our DFT code (4 atoms): 11 s on 16 vCPUs (Intel Xeon).", "melt, quench and vibrations of the glass with PET-MAD, 6 runs (115 atoms): 1,404 to 2,401 s each on 4 vCPUs (AMD EPYC, Intel Xeon).", "r²SCAN relaxation of the glass in our DFT code, 6 runs (115 atoms): 132 to 711 s each on 16 vCPUs (AMD EPYC, Intel Xeon).", "levels of the glass in our DFT code, once with HSE06 and twice with dielectric-dependent PBE0, 6 runs (115 atoms): 248 to 459 s each on 16 vCPUs (AMD EPYC, Intel Xeon).", "melt and quench of the insulator on the channel with PET-MAD, 10 runs (299 atoms): 1,147 to 2,845 s each on 16 vCPUs (AMD EPYC).", "r²SCAN relaxation of the stack in our DFT code, 10 runs (389 atoms): 342 to 2,267 s each on 16 vCPUs (AMD EPYC, Intel Xeon)."]}